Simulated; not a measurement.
{"film": "Mo", "face": "Mo(321)", "precursor": "Mo(N(CH3)2)4", "co_reactants": ["NH3"], "about": "A calculated cycle of thermal atomic layer deposition (ALD), in growth on one face of the film itself, so it says nothing of nucleation on another material. Its values are calculated, and use a measurement only where they say so. The precursor and the process may never have been tried, and volatility wasn't calculated. * marks an adsorbed species, (g) a gas and (s) a solid. Formulas show which atoms are joined, and no multiple bonds.", "caveat": "In rev-vdW-DF2's tests of this slab with Cl, CO and an adatom, a finer k-mesh than the energies' moved an energy of adsorption by up to 0.02 eV (0.9%), a wider cell (where the site was the same) by 0.010 eV (0.5%), and more held layers by 0.007 eV (0.4%), where the percentages are of those energies' mean size.", "series": ["Thermal ALD on Mo(321) with NH3, in which the metal's precursor changes", "Thermal ALD on Mo(321) from Mo(N(CH3)2)4, in which the co-reactant changes", "Thermal ALD from Mo(N(CH3)2)4 and NH3, in which the film or its face changes"], "conditions": "Mo(N(CH3)2)4 at 10 Pa for 2 s, then NH3 at 100 Pa for 10 s, each followed by 5 s in vacuum.", "method": {"slab": "The slab was cut from the crystal at rev-vdW-DF2's lattice (a = 3.149 Å), and is 8.2 Å thick, with its lowest 45% of atoms held. It has narrow (110) terraces, between close-packed steps.", "dft": "Plane-wave PAW DFT in our DFT code. Each adsorbed fragment and each step was calculated alone on a slab about 11 to 14 Å wide. Learned potentials proposed poses and paths, and rev-vdW-DF2 gave the structures and the adsorbates' harmonic vibrations. r²SCAN+rVV10, optB88-vdW and RPBE are single points on those. optB88-vdW is close kin to rev-vdW-DF2, so their agreement shows little. RPBE has no dispersion, and can leave a molecule unbound on those structures, which acts as a false barrier to its landing, so its kinetics means little for bulky precursors.", "network": "The steps were listed by rule: the loss of each ligand, the scissions of small fragments, chosen transfers of H and of ligands, and the ways to volatile products. A step outside that list may be faster. A metal complex or silane that any of our cycles doses is taken only in the pose in which it lands, even where a step makes it on the face. Some have a form that is lower by 0.2 to about 2 eV, so such a step can be far too slow. A larger ligand breaks down only by the one or two routes that a rough search with the learned potential PET-MAD found easiest, and takes H in one order. That choice matters: for one Ru precursor, adding other cycles' carbon fragments cut the growth 7 to 600 times, and the precursor's own deposition thousands of times.", "rates": "Harmonic transition-state theory, on the adsorbates' own modes less a saddle's lowest, with those under 50 cm⁻¹ raised to that, and ideal gases with their full entropy. There's no tunnelling, and equivalent paths count once. Diffusion and a molecule's landing in its adsorbed state are assumed to have no barrier. An atom joins or leaves a solid, with no barrier, as a bare adatom. On a flat face a lone one usually lies well above the solid, so the last ligand may leave more easily at a real step or island. A metal atom can also do so with one of the face's O, as at a kink, and in a further run with one halogen. Either can give etching, which may or may not be real. Where DFT's layers of a compound film's own elements, or of Al or Zn, gather into islands, atoms also pass straight between those and the solids, which can speed etching as well as growth, though a step's values are a lone adatom's. Other atoms first have to leave theirs.", "simulation": "Our own mean-field rate equations, with 15 sites a nm² and nothing fitted to measurements, ran from the clean face for up to 100 cycles. Residues can go on building up for thousands, so even a growth that isn't marked as still changing may later fall, or stop. By-products never return, one with a metal, Si or B but no C or H leaves no faster than its vapour pressure in that functional allows (where it isn't also a reactant, and the calculated solids and 100 Pa of O2 can make it up; RPBE's is often many powers of ten above the others', and can give false etching), and the face keeps its structure. In a cycle, residues stay on top and block the face, and a solid that their chemical potentials favour is only noted. The precursor was also run by itself, on the steps that all its cycles on this face share, and once more with its metal's carbides, nitrides, oxides and phosphides free to grow and one atomic layer of the film within reach. Any carbon of its own can also become graphite, with no barrier, in a third such run, and in no other. In those three its own O, and its N except on a nitride, are crowded as its other fragments are. No other solid has a surface of its own, so the model can miss the growth of an oxide that ends a real window. The cycles ended sooner only where they repeated exactly, or were very slow to integrate. Any others are marked as still changing if their deposit varied by over 5% plus 0.005 atoms a nm² in the last 30, unless they swing. A swing's mean can depend on the time steps. Bare foreign adatoms that are under 1e-20 a site name no solid, unless the face also holds islands of them, or bare carbon chains.", "crowding": "A fragment's binding weakens as in DFT's layers of it, or of one with the same two or more atoms other than H, and steeply beyond the densest, which a small cell can make too sharp for a large ligand. Any other, and NH3, is raised by the layer's spreading pressure times its van der Waals footprint, and if it's volatile by at most its binding. Any attraction in DFT's layers is left out, unless single atoms gather into islands. A gas with a calculated vapour pressure counts as volatile above 1e-4 Pa, a sharp switch that can itself start or stop the growth. Only this cycle's own layers lend their curves, so another cycle on this face may crowd the same fragment differently. A molecule that may lie on top of the layer takes almost no room, so one that evaporates slowly can pile up past a layer. A metal complex's saddle is raised as its reactants are, and any other by the mean of its two sides. There are no hydrogen bonds between unlike species, so NH3 and H2O are hindered too much. In 5678 of our rev-vdW-DF2 calculations of a fragment or a saddle in a layer of another, made after this rule was chosen, the mean rise was 0.52 eV, and 0.80 eV by this rule, whose mean error was 0.50 eV (77% of the rises' mean size). 40% of those layers were of O, CO, Cl or F, and 75% on pure metals. A full layer can jam, since a step's products need their whole size in it, which can give a false lack of growth. Growth can be very sensitive to those sizes: making one residue 7% smaller cut one cycle's a hundredfold, and giving fragments that differ only in H their own sizes, in place of one, moved some onsets by over 200 K, in several functionals alike. The model also assumes that H crowds only H, that bare metal atoms crowd only each other, that a co-reactant's own O, N, halogen, Si, B, Al or Zn species crowd only each other (but for O beside a halide or oxide precursor), and that all the rest crowd each other. In DFT's layers those groups do crowd each other. The assumption stands in for a real layer's defects and for reactions on top of it, so the groups' amounts can add up to more than a real face holds. One further run has a single group. Where a layer was calculated in two cells, and its lone fragment binds more strongly in the wider one than in the narrower, that gain is left out, as is any smaller repulsion."}, "checks_against_measurements": ["This model missed our pass mark against published processes (70% of each outcome right, and temperatures within 50 K, better than guessing their median and 75% in order). So did an earlier version, whose cases guided its changes. It ran at its own doses, on flat faces, and is fitted to no case, but wasn't built blind to any. Growth counted, self-limited or not, at any temperature that the paper tried, unless one foreign solid stayed favoured. The figures are rev-vdW-DF2's. Its new cases are too few for a pass. Of 6 processes that grew the metal, it grew it in 3, but all of those are just old cases with one more dose. In 6 that grew an oxide or a nitride, it grew no metal, but nothing else either. For 7 precursors, its temperatures of decomposition were a mean 219 K from the published ones (42% of the absolute temperature; +162 K with its sign), or 120 K (23%; +40 K) if their carbon can become graphite, against 85 K for guessing their median. Many of the published ones are only upper bounds, and one is disputed. On the old cases, which are no test of the changes, it grew the metal in 19 of the 24 that did (RPBE in 4, and rev-vdW-DF2 in 2 if every adsorbate crowds every other), and wrongly in 3 of the 11 that didn't. It was off by 78 K (16%; +58 K) in 18 lowest reported temperatures of growth, against 47 K for guessing, and by 267 K (50%; +255 K) in 8 of decomposition, or 126 K (24%; +37 K) with graphite, against 86 K. Temperatures outside 50 to 650 °C count as those ends, and without graphite 9 of the 15 precursors didn't decompose below 650 °C. Most of the processes that grew the metal burn the ligands of Ru, Rh or Ir, and none confirms the model's growth from a chloride, or of a silicide or an aluminide.", "Against the tabulated enthalpies of 26 whole reactions of 12 precursors (halides, carbonyls and RuO₄), for each molecule of precursor, the mean absolute error was 1.57 eV (47% of the mean size) in rev-vdW-DF2, 1.59 (47%) in r²SCAN+rVV10, 1.94 (57%) in optB88-vdW and 1.76 (52%) in RPBE. Every one was too far uphill in every method, so the methods' spread doesn't show this error. VASP repeated three of them in all but RPBE, and was a further 0.05 to 0.36 eV uphill (2% to 13% of the error). In rev-vdW-DF2, 93 differences between them of over 0.3 eV (5.1 on average) were 15% off, and 95% had the right sign. So rev-vdW-DF2 missed our pass mark (0.5 eV and 15%). For 3 that burn two precursors' ligands, the mean absolute error was 5.53 eV (8.9% of the mean size) in rev-vdW-DF2, 4.46 (7.1%) in r²SCAN+rVV10, 5.67 (9.1%) in optB88-vdW and 4.88 (7.8%) in RPBE. So rev-vdW-DF2 missed our pass mark (the same).", "Against 15 barriers of small molecules on Ru, Rh, Ir and NiAl, derived from measurements (three are those of functionals that match molecular beams, one of them RPBE), the mean absolute error was 0.41 eV (46% of the mean size) in rev-vdW-DF2, 0.50 (55%) in r²SCAN+rVV10, 0.35 (39%) in optB88-vdW and 0.16 (18%) in RPBE. On average rev-vdW-DF2 put the 7 from the gas 0.56 eV (77%) too low, the 5 splittings on the surface 0.29 eV (31%) too low and the 3 recombinations 0.28 eV (22%) too high. In rev-vdW-DF2, 29 differences between them of over 0.2 eV (0.87 on average) were 58% off, and 86% had the right sign. So rev-vdW-DF2 missed our pass mark (0.2 eV and 25%, with differences under 50% off and 85% right in sign). RPBE met it. Trends between faces are barely tested. No measured case had a halogen, a precursor or a large ligand, or was on Mo or a silicide.", "Against 9 binding energies of H, O and small molecules on Ru, Rh and Ir, derived from measurements, the mean absolute error was 0.33 eV (29% of the mean size) in rev-vdW-DF2, 0.49 (43%) in r²SCAN+rVV10, 0.33 (29%) in optB88-vdW and 0.29 (25%) in RPBE. In rev-vdW-DF2, all of them were too strong. RPBE's error is mostly that of NH₃ and two alkanes, which it binds too weakly or not at all. In rev-vdW-DF2, 7 differences between them of over 0.2 eV (0.61 on average) were 25% off, and 100% had the right sign. So rev-vdW-DF2 missed our pass mark (0.2 eV and 25%, with differences under 50% off and 85% right in sign). Trends between faces are barely tested. No measured case had a halogen, a precursor or a large ligand, or was on Mo or a compound."], "this_network": {"fragments": 52, "steps": {"with a saddle": 91, "with no saddle on their lowest proposed path": 1, "with an estimated top": 1}, "layers": 12}, "how_steps_are_given": "Each functional's list is the reaction energy and the barrier (electronic, in eV), and log10 of the rate constant per second at 200, 300 and 400 °C. All are for the bare face, and count from reactants that lie apart, so crowding changes them. A rate is the constant times each reactant's coverage, and a landing's is for one site at its dose's pressure. The bonds and the prefactor are rev-vdW-DF2's, and the prefactor goes with the electronic barrier at 300 °C. The lists of fastest steps rank only scissions, chosen transfers and desorption, and not additions or most other reverse steps, which may be faster.", "cycle": {"simulation": "rev-vdW-DF2's at 400 °C", "outcome": "no growth of Mo, with solid MoC favoured", "route": "A closed route for one unit of film, which doesn't run at any useful rate. It's pieced together from the commonest steps in any of that simulation's cycles, with a preference for taking up a co-reactant and for ordinary by-products.", "net": {"reaction": "Mo(N(CH3)2)4(g) + 8/3 NH3(g) → Mo(s) + 10/3 N2(g) + 8 CH4(g)", "electronic energy, and free energy at 200, 300 and 400 °C with each gas at 1 bar, in eV": {"rev-vdW-DF2": [-3.58, -9.31, -10.35, -11.38], "r²SCAN+rVV10": [-3.61, -9.33, -10.37, -11.4], "optB88-vdW": [-3.68, -9.4, -10.44, -11.47], "RPBE": [-5.57, -11.29, -12.33, -13.36]}, "agreement": "The functionals agree on the sign at 300 °C, where they differ by up to 1.98 eV, or 18% of its mean size.", "by_other_methods": {"about": "Enthalpy at 298 K, partly from measurement. The gases and the solid's free atoms are in each method, in Gaussians, with rev-vdW-DF2's vibrations. The atoms condense by their elements' measured enthalpies of sublimation (CRC Handbook, 2000), and a compound forms from its elements in rev-vdW-DF2. It has no spin–orbit coupling, whose lowering of a heavy atom would put deposition further downhill. No rate or simulation uses it. Against the tabulated enthalpies of 12 reductions of gaseous halides and oxides by H₂, the mean absolute error was 0.46 eV (20% of the mean size) in ωB97M-V, 0.55 (23%) in ωB97M(2) and 0.35 (15%) in CCSD(T). So ωB97M-V missed our pass mark (0.5 eV and 15%). On the 26 reactions by which the slabs' methods were checked, the mean absolute error was 0.72 eV (21% of the mean size) in ωB97M-V, 0.85 (25%) in ωB97M(2) and 0.32 (9.4%) in CCSD(T). On the 3 that burn ligands, the mean absolute error was 1.68 eV (2.7% of the mean size) in ωB97M-V, 1.68 (2.7%) in ωB97M(2) and 0.32 (2.1%) in CCSD(T) (on the 1 that gave a value). No scored case had Rh or Ir.", "enthalpy_at_25_°C_eV": {"CCSD(T)": -6.27, "ωB97M-V": -6.03, "ωB97M(2)": -6.09}}}, "doses": [{"dose": "Mo(N(CH3)2)4", "sum": "Mo(N(CH3)2)4(g) + 8 H* → Mo(s) + 8 CH4(g) + 4 N*", "steps": [{"step": "Mo(N(CH3)2)4(g) → Mo(N(CH3)2)4*", "rev-vdW-DF2": [-4.31, 0.0, 3.7, 3.6, 3.6], "r²SCAN+rVV10": [-4.8, 0.0, 3.7, 3.6, 3.6], "optB88-vdW": [-4.26, 0.0, 3.7, 3.6, 3.6], "RPBE": [-0.95, 0.0, 3.7, 2.9, 1.7]}, {"step": "Mo(N(CH3)2)4* → Mo(N(CH3)2)3* + N(CH3)2*", "note": "Its lowest proposed path had no saddle. Any further barrier is the height of a pose on that path over the lowest one.", "rev-vdW-DF2": [-2.25, 0.08, 11.8, 12.0, 12.0], "r²SCAN+rVV10": [-2.41, 0.04, 12.2, 12.3, 12.3], "optB88-vdW": [-2.2, 0.1, 11.6, 11.8, 11.9], "RPBE": [-2.38, 0.15, 11.1, 11.4, 11.5], "log10_prefactor": 12.7}, {"step": "Mo(N(CH3)2)3* → Mo(N(CH3)2)2* + N(CH3)2*", "rev-vdW-DF2": [-1.23, 0.03, 12.6, 12.7, 12.7], "r²SCAN+rVV10": [-1.22, 0.02, 12.6, 12.7, 12.7], "optB88-vdW": [-1.25, 0.02, 12.7, 12.7, 12.7], "RPBE": [-1.6, 0.0, 13.0, 13.1, 13.1], "bonds_at_the_saddle": "Mo–N 2.71 Å", "log10_prefactor": 12.9}, {"step": "Mo(N(CH3)2)2* → Mo(N(CH3)2)* + N(CH3)2*", "rev-vdW-DF2": [-0.42, 0.38, 8.5, 9.2, 9.7], "r²SCAN+rVV10": [-0.48, 0.39, 8.4, 9.2, 9.7], "optB88-vdW": [-0.43, 0.37, 8.6, 9.3, 9.8], "RPBE": [-0.8, 0.37, 8.6, 9.3, 9.8], "bonds_at_the_saddle": "Mo–N 2.56 Å", "log10_prefactor": 12.6}, {"step": "Mo(N(CH3)2)* → Mo* + N(CH3)2*", "rev-vdW-DF2": [-0.37, 0.35, 9.1, 9.7, 10.2], "r²SCAN+rVV10": [-0.36, 0.35, 9.0, 9.7, 10.1], "optB88-vdW": [-0.38, 0.35, 9.0, 9.7, 10.2], "RPBE": [-0.37, 0.43, 8.3, 9.0, 9.6], "bonds_at_the_saddle": "Mo–N 2.53 Å", "log10_prefactor": 12.8}, {"step": "N(CH3)2* → CH3NCH2* + H*", "times": "4", "rev-vdW-DF2": [-0.34, 0.49, 8.8, 9.5, 10.0], "r²SCAN+rVV10": [-0.45, 0.48, 9.0, 9.6, 10.1], "optB88-vdW": [-0.24, 0.56, 8.0, 8.9, 9.5], "RPBE": [-0.16, 0.57, 7.9, 8.8, 9.4], "bonds_at_the_saddle": "C–H 1.56 Å", "log10_prefactor": 13.8}, {"step": "CH3NCH2* → CH3NCH* + H*", "times": "4", "rev-vdW-DF2": [-0.47, 0.46, 9.3, 10.0, 10.5], "r²SCAN+rVV10": [-0.57, 0.52, 8.7, 9.5, 10.1], "optB88-vdW": [-0.45, 0.49, 9.1, 9.8, 10.3], "RPBE": [-0.41, 0.46, 9.4, 10.1, 10.6], "bonds_at_the_saddle": "C–H 1.51 Å", "log10_prefactor": 14.1}, {"step": "CH3NCH* → CH3NC* + H*", "times": "4", "rev-vdW-DF2": [-0.43, 0.51, 9.2, 9.9, 10.5], "r²SCAN+rVV10": [-0.47, 0.58, 8.6, 9.4, 10.0], "optB88-vdW": [-0.44, 0.56, 8.7, 9.5, 10.1], "RPBE": [-0.43, 0.58, 8.5, 9.3, 10.0], "bonds_at_the_saddle": "C–H 1.48 Å", "log10_prefactor": 14.4}, {"step": "CH3NC* → CH3N* + C*", "times": "4", "rev-vdW-DF2": [-0.62, 0.8, 4.9, 6.3, 7.3], "r²SCAN+rVV10": [-0.72, 0.84, 4.5, 6.0, 7.1], "optB88-vdW": [-0.63, 0.8, 4.9, 6.3, 7.3], "RPBE": [-0.6, 0.84, 4.5, 6.0, 7.1], "bonds_at_the_saddle": "C–N 1.98 Å", "log10_prefactor": 13.4}, {"step": "CH3N* → CH2N* + H*", "times": "4", "rev-vdW-DF2": [-0.59, 0.46, 8.6, 9.2, 9.7], "r²SCAN+rVV10": [-0.7, 0.48, 8.4, 9.1, 9.5], "optB88-vdW": [-0.48, 0.54, 7.8, 8.5, 9.1], "RPBE": [-0.28, 0.62, 6.9, 7.8, 8.4], "bonds_at_the_saddle": "C–H 1.59 Å", "log10_prefactor": 13.3}, {"step": "CH2N* → CH2* + N*", "times": "4", "rev-vdW-DF2": [-0.16, 0.66, 6.9, 8.0, 8.8], "r²SCAN+rVV10": [-0.28, 0.71, 6.3, 7.6, 8.5], "optB88-vdW": [-0.2, 0.66, 6.8, 8.0, 8.8], "RPBE": [-0.35, 0.68, 6.7, 7.9, 8.7], "bonds_at_the_saddle": "C–N 1.99 Å", "log10_prefactor": 13.8}, {"step": "C* + H* → CH*", "times": "4", "rev-vdW-DF2": [0.18, 0.94, 3.4, 5.2, 6.4], "r²SCAN+rVV10": [0.26, 1.04, 2.5, 4.4, 5.7], "optB88-vdW": [0.19, 0.99, 3.0, 4.8, 6.1], "RPBE": [0.2, 0.96, 3.2, 5.0, 6.2], "bonds_at_the_saddle": "C–H 1.55 Å", "log10_prefactor": 13.5}, {"step": "CH* + H* → CH2*", "times": "4", "rev-vdW-DF2": [0.69, 1.02, 2.3, 4.2, 5.5], "r²SCAN+rVV10": [0.7, 1.11, 1.3, 3.4, 4.8], "optB88-vdW": [0.67, 1.08, 1.6, 3.6, 5.0], "RPBE": [0.59, 1.07, 1.8, 3.8, 5.1], "bonds_at_the_saddle": "C–H 1.46 Å", "log10_prefactor": 13.1}, {"step": "CH2* + H* → CH3*", "times": "8", "rev-vdW-DF2": [0.08, 0.79, 4.4, 5.8, 6.9], "r²SCAN+rVV10": [0.16, 0.91, 3.1, 4.8, 6.0], "optB88-vdW": [0.02, 0.84, 3.8, 5.3, 6.5], "RPBE": [-0.04, 0.9, 3.2, 4.8, 6.0], "bonds_at_the_saddle": "C–H 1.53 Å", "log10_prefactor": 12.7}, {"step": "CH3* + H* → CH4*", "times": "8", "rev-vdW-DF2": [0.89, 1.42, -2.2, 0.5, 2.3], "r²SCAN+rVV10": [1.04, 1.53, -3.4, -0.5, 1.5], "optB88-vdW": [0.86, 1.47, -2.8, 0.0, 1.9], "RPBE": [0.77, 1.44, -2.4, 0.3, 2.2], "bonds_at_the_saddle": "C–H 1.43 Å", "log10_prefactor": 12.9}, {"step": "CH4* → CH4(g)", "times": "8", "rev-vdW-DF2": [0.23, 0.23, 11.7, 12.0, 12.2], "r²SCAN+rVV10": [0.34, 0.34, 10.6, 11.1, 11.4], "optB88-vdW": [0.25, 0.25, 11.6, 11.9, 12.1], "RPBE": [-0.11, 0.0, 13.0, 13.1, 13.1], "log10_prefactor": 14.1}, {"step": "Mo* → Mo(s)", "reaction_energy_eV": {"rev-vdW-DF2": -0.52, "r²SCAN+rVV10": -0.58, "optB88-vdW": -0.5, "RPBE": -0.5}}]}, {"dose": "NH3", "sum": "8/3 NH3(g) + 4 N* → 10/3 N2(g) + 8 H*", "steps": [{"step": "NH3(g) → NH3*", "times": "8/3", "rev-vdW-DF2": [-1.19, 0.0, 5.3, 5.2, 5.2], "r²SCAN+rVV10": [-1.3, 0.0, 5.3, 5.2, 5.2], "optB88-vdW": [-1.19, 0.0, 5.3, 5.2, 5.2], "RPBE": [-0.76, 0.0, 5.3, 5.2, 5.2]}, {"step": "NH3* → NH2* + H*", "times": "8/3", "rev-vdW-DF2": [-1.3, 0.65, 6.8, 7.7, 8.4], "r²SCAN+rVV10": [-1.47, 0.62, 7.0, 7.9, 8.5], "optB88-vdW": [-1.31, 0.68, 6.4, 7.4, 8.1], "RPBE": [-1.24, 0.74, 5.8, 6.9, 7.6], "bonds_at_the_saddle": "N–H 1.37 Å", "log10_prefactor": 13.4}, {"step": "NH2* → NH* + H*", "times": "8/3", "rev-vdW-DF2": [-0.4, 1.03, 3.7, 5.3, 6.4], "r²SCAN+rVV10": [-0.48, 1.09, 3.0, 4.7, 5.9], "optB88-vdW": [-0.38, 1.11, 2.7, 4.5, 5.8], "RPBE": [-0.27, 1.25, 1.3, 3.4, 4.8], "bonds_at_the_saddle": "N–H 1.34 Å", "log10_prefactor": 14.3}, {"step": "NH* → H* + N*", "times": "8/3", "rev-vdW-DF2": [-0.26, 0.97, 4.3, 5.8, 6.9], "r²SCAN+rVV10": [-0.31, 1.05, 3.4, 5.1, 6.3], "optB88-vdW": [-0.27, 1.03, 3.6, 5.3, 6.5], "RPBE": [-0.29, 1.04, 3.6, 5.2, 6.4], "bonds_at_the_saddle": "N–H 1.43 Å", "log10_prefactor": 14.4}, {"step": "2 N* → N2*", "times": "10/3", "rev-vdW-DF2": [1.49, 1.7, -5.1, -2.0, 0.3], "r²SCAN+rVV10": [1.68, 1.91, -7.3, -3.8, -1.3], "optB88-vdW": [1.53, 1.74, -5.5, -2.3, 0.0], "RPBE": [1.61, 1.84, -6.6, -3.2, -0.8], "bonds_at_the_saddle": "N–N 1.72 Å", "log10_prefactor": 13.0}, {"step": "N2* → N2(g)", "times": "10/3", "rev-vdW-DF2": [1.91, 1.91, -3.3, 0.2, 2.6], "r²SCAN+rVV10": [2.03, 2.03, -4.6, -0.9, 1.7], "optB88-vdW": [1.79, 1.79, -2.1, 1.2, 3.5], "RPBE": [0.99, 0.99, 6.4, 8.2, 9.5], "log10_prefactor": 17.0}]}]}, "competing_reactions": {"fastest_steps_of_each_reactant_and_ligand": {"Mo(N(CH3)2)4*": [{"step": "Mo(N(CH3)2)4* → Mo(N(CH3)2)3* + N(CH3)2*", "values": "as above"}, {"step": "Mo(N(CH3)2)4* → Mo(CH3NCH2)(N(CH3)2)3* + H*", "rev-vdW-DF2": [-0.79, 0.48, 9.2, 9.8, 10.4], "r²SCAN+rVV10": [-0.91, 0.54, 8.6, 9.4, 10.0], "optB88-vdW": [-0.81, 0.52, 8.8, 9.5, 10.1], "RPBE": [-1.17, 0.57, 8.2, 9.1, 9.7], "bonds_at_the_saddle": "C–H 1.45 Å", "log10_prefactor": 14.1}, {"step": "Mo(N(CH3)2)4* + H* → Mo(N(CH3)2)3* + HN(CH3)2*", "note": "Its top isn't a converged saddle, but is held where a learned potential's was.", "rev-vdW-DF2": [-1.05, 0.9, 3.3, 5.0, 6.2], "r²SCAN+rVV10": [-1.07, 1.05, 1.8, 3.8, 5.2], "optB88-vdW": [-0.99, 0.86, 3.8, 5.4, 6.6], "RPBE": [-1.29, 0.81, 4.3, 5.8, 6.9], "log10_prefactor": 13.0}, {"step": "Mo(N(CH3)2)4* → Mo(N(CH3)2)4(g)", "rev-vdW-DF2": [4.31, 4.31, -23.7, -15.8, -10.2], "r²SCAN+rVV10": [4.8, 4.8, -28.9, -20.0, -13.8], "optB88-vdW": [4.26, 4.26, -23.2, -15.3, -9.8], "RPBE": [0.95, 0.95, 12.1, 13.1, 13.1], "log10_prefactor": 22.2}], "NH3*": [{"step": "NH3* + N* → NH2* + NH*", "rev-vdW-DF2": [-1.04, 0.44, 8.8, 9.3, 9.7], "r²SCAN+rVV10": [-1.16, 0.51, 8.0, 8.6, 9.1], "optB88-vdW": [-1.04, 0.46, 8.6, 9.1, 9.6], "RPBE": [-0.95, 0.64, 6.7, 7.6, 8.2], "bonds_at_the_saddle": "N–H 1.26 Å, N–H 1.36 Å", "log10_prefactor": 13.2}, {"step": "NH3* → NH2* + H*", "values": "as above"}, {"step": "NH3* → NH3(g)", "rev-vdW-DF2": [1.19, 1.19, 3.4, 5.4, 6.7], "r²SCAN+rVV10": [1.3, 1.3, 2.2, 4.4, 5.9], "optB88-vdW": [1.19, 1.19, 3.4, 5.3, 6.7], "RPBE": [0.76, 0.76, 7.9, 9.1, 9.9], "log10_prefactor": 15.8}], "N(CH3)2*": [{"step": "N(CH3)2* → CH3NCH2* + H*", "values": "as above"}, {"step": "N(CH3)2* + NH3* → HN(CH3)2* + NH2*", "rev-vdW-DF2": [-0.09, 0.88, 3.7, 5.1, 6.1], "r²SCAN+rVV10": [-0.13, 0.83, 4.2, 5.5, 6.4], "optB88-vdW": [-0.1, 0.92, 3.2, 4.7, 5.8], "RPBE": [-0.14, 0.99, 2.5, 4.1, 5.2], "bonds_at_the_saddle": "N–H 1.35 Å, N–H 1.37 Å", "log10_prefactor": 12.8}]}, "the_precursor_alone": {"about": "One dose and purge of the precursor on the clean face at 400 °C, in rev-vdW-DF2's simulation.", "gases_given_off_less_taken_up_per_nm2": {"H2(g)": 13, "N2(g)": 1.8, "Mo(N(CH3)2)4(g)": -1.1, "CH3NCH2(g)": 0.16}, "left_on_each_nm2": {"C*": 6.6, "C2*": 1.0, "N*": 0.73}, "one_of_its_routes": "Mo(N(CH3)2)4(g) → Mo(s) + 12 H2(g) + 2 N2(g) + 8 C*", "steps": [{"step": "Mo(N(CH3)2)4(g) → Mo(N(CH3)2)4*", "values": "as above"}, {"step": "Mo(N(CH3)2)4* → Mo(N(CH3)2)3* + N(CH3)2*", "values": "as above"}, {"step": "Mo(N(CH3)2)3* → Mo(N(CH3)2)2* + N(CH3)2*", "values": "as above"}, {"step": "Mo(N(CH3)2)2* → Mo(N(CH3)2)* + N(CH3)2*", "values": "as above"}, {"step": "Mo(N(CH3)2)* → Mo* + N(CH3)2*", "values": "as above"}, {"step": "N(CH3)2* → CH3NCH2* + H*", "times": "4", "values": "as above"}, {"step": "CH3NCH2* → CH3NCH* + H*", "times": "4", "values": "as above"}, {"step": "CH3NCH* → CH3NC* + H*", "times": "4", "values": "as above"}, {"step": "CH3NC* → CH3N* + C*", "times": "4", "values": "as above"}, {"step": "CH3N* → CH2N* + H*", "times": "4", "values": "as above"}, {"step": "CH2N* → HCN* + H*", "times": "4", "rev-vdW-DF2": [-0.39, 0.65, 7.8, 8.8, 9.5], "r²SCAN+rVV10": [-0.5, 0.7, 7.2, 8.3, 9.1], "optB88-vdW": [-0.4, 0.72, 7.1, 8.2, 9.0], "RPBE": [-0.55, 0.71, 7.2, 8.3, 9.1], "bonds_at_the_saddle": "C–H 1.57 Å", "log10_prefactor": 14.5}, {"step": "HCN* → CN* + H*", "times": "4", "rev-vdW-DF2": [-0.42, 0.55, 9.0, 9.8, 10.3], "r²SCAN+rVV10": [-0.51, 0.55, 9.0, 9.8, 10.3], "optB88-vdW": [-0.43, 0.61, 8.3, 9.2, 9.9], "RPBE": [-0.35, 0.68, 7.5, 8.6, 9.3], "bonds_at_the_saddle": "C–H 1.46 Å", "log10_prefactor": 14.6}, {"step": "CN* → C* + N*", "times": "4", "rev-vdW-DF2": [-0.22, 1.1, 1.3, 3.3, 4.7], "r²SCAN+rVV10": [-0.23, 1.22, 0.1, 2.3, 3.9], "optB88-vdW": [-0.23, 1.1, 1.4, 3.4, 4.8], "RPBE": [-0.24, 1.14, 1.0, 3.0, 4.5], "bonds_at_the_saddle": "C–N 2.05 Å", "log10_prefactor": 13.0}, {"step": "2 H* → H2*", "times": "12", "rev-vdW-DF2": [1.09, 1.13, 1.6, 3.8, 5.3], "r²SCAN+rVV10": [1.22, 1.23, 0.1, 2.6, 4.3], "optB88-vdW": [1.1, 1.15, 1.4, 3.6, 5.1], "RPBE": [1.1, 1.13, 1.5, 3.7, 5.2], "bonds_at_the_saddle": "H–H 1.11 Å", "log10_prefactor": 13.7}, {"step": "H2* → H2(g)", "times": "12", "rev-vdW-DF2": [0.44, 0.44, 10.3, 11.0, 11.5], "r²SCAN+rVV10": [0.57, 0.57, 8.9, 9.9, 10.5], "optB88-vdW": [0.41, 0.41, 10.6, 11.3, 11.8], "RPBE": [0.27, 0.27, 12.1, 12.5, 12.8], "log10_prefactor": 14.9}, {"step": "2 N* → N2*", "times": "2", "values": "as above"}, {"step": "N2* → N2(g)", "times": "2", "values": "as above"}, {"step": "Mo* → Mo(s)", "values": "as above"}]}, "by_thermodynamics": {"about": "Each reactant's most favourable overall reaction by itself or with the film, whatever its rate, among the calculated solids and this network's gases, by rev-vdW-DF2's free energy at 300 °C.", "Mo(N(CH3)2)4": {"reaction": "23 Mo(s) + Mo(N(CH3)2)4(g) → 8 Mo2C(s) + 4 Mo2N(s) + 12 H2(g)", "electronic energy, and free energy at 200, 300 and 400 °C with each gas at 1 bar, in eV": {"rev-vdW-DF2": [-6.61, -15.47, -16.73, -18.03], "r²SCAN+rVV10": [-4.98, -13.84, -15.09, -16.4], "optB88-vdW": [-6.14, -14.99, -16.25, -17.55], "RPBE": [-2.38, -11.24, -12.49, -13.79]}, "agreement": "The functionals agree on the sign at 300 °C, where they differ by up to 4.24 eV, or 28% of its mean size."}, "NH3": {"reaction": "2 Mo(s) + NH3(g) → Mo2N(s) + 3/2 H2(g)", "electronic energy, and free energy at 200, 300 and 400 °C with each gas at 1 bar, in eV": {"rev-vdW-DF2": [-0.29, -0.78, -0.82, -0.86], "r²SCAN+rVV10": [-0.12, -0.61, -0.64, -0.69], "optB88-vdW": [-0.35, -0.84, -0.88, -0.92], "RPBE": [0.37, -0.12, -0.16, -0.2]}, "agreement": "The functionals agree on the sign at 300 °C, where they differ by up to 0.72 eV, or 115% of its mean size."}}, "decomposition_in_the_gas": {"method": "Single points in Gaussian bases in our DFT code, on PBE0-D3(BJ) structures, for the single steps that a search with the learned potential OrbMol-v2 found likeliest. Saddles have transition-state theory's rates, and bonds that break without one a ceiling, from rejoining at every collision. The rates are for 10 Pa of the vapour in 100 Pa of N2, and are forward ones alone, so less is lost where the products rejoin. Surfaces, chains and routes of several steps aren't counted, and can be far faster. Against 5 measured rates of silanes' and aluminium alkyls' eliminations at high pressure, the rates were off by a mean factor of 18.1 in ωB97M-V, 19.8 in PBE0-D3(BJ) and 86.0 in r²SCAN-D4. As free-energy barriers, in ωB97M-V, 8 differences between them of over 0.2 eV (0.68 on average) were 29% off, and 100% had the right sign. So ωB97M-V missed our pass mark (tenfold, with differences under 50% off and 85% right in sign). No transition metal's rate was checked, nor the slowing at low pressure. These rates aren't in the simulation.", "Mo(N(CH3)2)4": {"fastest_at_400_°C": "Mo(N(CH3)2)4 → Mo(N(CH3)2)3(CH3N) + CH3", "log10 of a ceiling on the calculated channels' forward rate per second at 200, 300 and 400 °C": {"ωB97M-V": [-1.0, 2.5, 5.1], "PBE0-D3(BJ)": [0.7, 4.1, 6.2], "r²SCAN-D4": [4.8, 6.6, 6.8], "ωB97M(2)": [0.7, 4.1, 6.2]}}, "NH3": {"fastest_at_400_°C": "NH3 → NH2 + H", "log10 of a ceiling on the calculated channels' forward rate per second at 200, 300 and 400 °C": {"ωB97M-V": [-38.2, -29.6, -23.6], "PBE0-D3(BJ)": [-36.8, -28.6, -22.7], "r²SCAN-D4": [-36.3, -28.1, -22.3], "ωB97M(2)": [-38.4, -29.8, -23.8], "CCSD(T)": [-37.9, -29.4, -23.5]}}}}, "simulated_growth": {"about": "Simulated every 25 °C. Growth is the metal's atoms a nm² in the last cycle, and counts from 0.15. It's unlimited, as in chemical vapour deposition, if it's over 30 or if a dose of the precursor by itself still deposits over a quarter as much after 200 to 1,900 s of it, on the shared steps, which lack any traps or routes that this cycle's add. That deposit may then still be changing, by tenfold or more. What one reactant deposits otherwise is named at about that share, and etching is a net loss of the metal. Such rates assume an endless supply of gas. Self-limited growth needn't be saturated, since the cycle may clear the residues that stop a reactant by itself. A window is where growth is self-limited, the metal's share of the deposit is within 9 at.% of the film's, the precursor doesn't go on depositing with its residues, and no foreign solid is named. One is named only if it's favoured at the end of every dose (in unlimited growth, of the precursor's), among the elements and the incomplete set of compounds, nearly all binary, that were calculated. The face also has to hold over one atom a nm² of each of its foreign elements, even if only in whole ligands, so a solid may be favoured within a window too. Of several, the one that gains most for each of its atoms is named, though another may be more stable. All four functionals put every checked deposition from a halide, a carbonyl or RuO4 too far uphill, by about half of its enthalpy's mean size, so a lack of growth, or etching, may be false even where they agree.", "doubt": "In the model all sites are alike, and each fragment and top has the best place that was found, so on this face every site can act as the step's edge, and the terraces have no paths of their own. The precursor's carbon has no sink in the model's main runs, so any that stays shuts the face, and limits the growth by assumption. A lack of deposition by the precursor alone, or a window's upper end, is therefore no sign that it's stable. In the other limit, if its carbon can also become graphite with no barrier, which may be too easy, the precursor alone first goes on depositing at 300 °C in rev-vdW-DF2. Only bare C atoms and chains become graphite, so any other fragments can jam the face, and delay that by over 100 K. Near or below the simulated amounts of C* and N*, DFT's layers rebuild the face or react, so their saturation is unsure, and a real face may go on reacting.", "rev-vdW-DF2": {"outcomes": {"50 to 200 °C": "no growth of Mo, with solid C favoured", "225 to 650 °C": "no growth of Mo, with solid MoC favoured"}, "°C": [100, 150, 200, 250, 300, 350, 400], "Mo in a cycle": [0, 0, 0, 0, 0, 0, 0], "Mo from the precursor alone, with no sink for its carbon": [0, 0, 0, 0, 0.0058, 0, 0], "Mo from the precursor alone, if its residues can form solids, and its carbon graphite, with no barrier": [0, 0, 0, 0.085, 0.35, 1.7, 6.3], "C left in broken ligands by its first dose": [8.8, 8.4, 7.7, 7.0, 6.6, 7.2, 8.6], "at_400_°C_where_the_cycles_give_no_growth": {"left_on_each_nm2": {"N*": 7.5, "C*": 5.1, "C2*": 2.5}, "most_limiting_step": "Mo(N(CH3)2)4* → Mo(N(CH3)2)3* + N(CH3)2*, in the dose and purge of Mo(N(CH3)2)4. Its barrier on the bare face is 0.08 eV. Made ten times faster both ways, it raises the growth a few cycles later from 0.00052 to 0.0024, the most of 27 tried that pile up no residue. Over the last 20 of 200 more cycles the mean growth is 0.0007 with that haste, and 0.00041 without."}}, "r²SCAN+rVV10": {"outcomes": {"50 to 275 °C": "no growth of Mo, with solid C favoured", "300 to 650 °C": "no growth of Mo, with solid MoC favoured"}, "°C": [100, 150, 200, 250, 300, 350, 400], "Mo in a cycle": [0, 0, 0, 0, 0, 0, 0], "Mo from the precursor alone, with no sink for its carbon": [0, 0, 0, 0, 0, 0, 0], "Mo from the precursor alone, if its residues can form solids, and its carbon graphite, with no barrier": [0, 0, 0.0085, 0.013, 0.19, 0.8, 3.7], "C left in broken ligands by its first dose": [9.2, 9.1, 8.7, 7.8, 7.3, 6.9, 8.0], "at_400_°C_where_the_cycles_give_no_growth": {"left_on_each_nm2": {"N*": 7.7, "C2*": 4.1, "C*": 2.3}, "most_limiting_step": "None was found within a few cycles, but making HCN* → HCN(g) ten times faster both ways helps later. Over the last 20 of 200 more cycles the mean growth is 0.00054 with that haste, and 0.00015 without. No other step was followed so long."}}, "optB88-vdW": {"outcomes": {"50 to 450 °C": "no growth of Mo, with solid C favoured", "475 to 650 °C": "no growth of Mo, with solid MoC favoured"}, "°C": [100, 150, 200, 250, 300, 350, 400], "Mo in a cycle": [0, 0, 0, 0, 0, 0, 0], "Mo from the precursor alone, with no sink for its carbon": [0, 0, 0, 0, 0.016, 0.0066, 0], "Mo from the precursor alone, if its residues can form solids, and its carbon graphite, with no barrier": [0, 0.0097, 0, 0.044, 0.21, 1.2, 5.7], "C left in broken ligands by its first dose": [8.6, 8.3, 7.6, 6.7, 6.5, 6.7, 8.0], "at_400_°C_where_the_cycles_give_no_growth": {"left_on_each_nm2": {"N*": 7.4, "C*": 4.8, "C2*": 2.7}, "most_limiting_step": "Mo(N(CH3)2)4* → Mo(N(CH3)2)3* + N(CH3)2*, in the dose and purge of Mo(N(CH3)2)4. Its barrier on the bare face is 0.10 eV. Made ten times faster both ways, it raises the growth a few cycles later from 0.0036 to 0.013, the most of 25 tried that pile up no residue. Over the last 20 of 200 more cycles the mean growth is 0.0045 with that haste, and 0.0026 without."}}, "RPBE": {"outcomes": {"50 to 650 °C": "no growth of Mo, with solid Mo2C favoured"}, "°C": [100, 150, 200, 250, 300, 350, 400], "Mo in a cycle": [0, 0, 0, 0, 0, 0, 0], "Mo from the precursor alone, with no sink for its carbon": [0, 0, 0, 0, 0, 0, 0], "Mo from the precursor alone, if its residues can form solids, and its carbon graphite, with no barrier": [0, 0, 0, 0, 0, 0, 0], "C left in broken ligands by its first dose": [5.4, 5.2, 4.9, 4.8, 4.6, 4.5, 4.4], "at_400_°C_where_the_cycles_give_no_growth": {"left_on_each_nm2": {"C*": 8.0, "N*": 5.4, "C2*": 0.53}, "most_limiting_step": "The face is still slowly filling with C, of which the doses remove less than they bring."}}, "rev-vdW-DF2, if every adsorbate crowds every other": {"50 to 100 °C": "no growth of Mo, with solid C favoured; the precursor by itself deposits more if its residues can form Mo2C", "125 °C": "no growth of Mo, with solid C favoured; the precursor by itself deposits more if its residues can form MoC", "150 to 250 °C": "no growth of Mo, with solid C favoured; the precursor by itself deposits more if its residues can form Mo2C", "275 to 650 °C": "no growth of Mo, with solid MoC favoured; the precursor by itself deposits more if its residues can form MoC"}}, "one_simulated_cycle": {"about": "Cycle 100 of rev-vdW-DF2's simulation at 400 °C, on each nm². Only the largest amounts are given.", "doses": [{"dose": "Mo(N(CH3)2)4", "gases_given_off_less_taken_up": {"N2(g)": 0.093}, "left_after_its_purge": {"N*": 7.3, "C*": 5.1, "C2*": 2.5}}, {"dose": "NH3", "gases_given_off_less_taken_up": {"H2(g)": 710, "NH3(g)": -480, "N2(g)": 240}, "left_after_its_purge": {"N*": 7.5, "C*": 5.1, "C2*": 2.5}}]}, "simulated_window_up_to_400_°C": {"rev-vdW-DF2": "none", "r²SCAN+rVV10": "none", "optB88-vdW": "none", "RPBE": "none", "agreement": "No functional has one.", "rev-vdW-DF2, if every adsorbate crowds every other": "none"}}